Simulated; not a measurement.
{"formula": "Nb12RhSn3", "space_group": "Pmmm", "property": "plasma frequency and Fermi velocity", "method": {"name": "r²SCAN", "program": "The DFT code and BoltzTraP2 26.3.1", "known_error": "In our tests on 28 metals, its plasma frequencies missed the measured ones by 13% in the median and were mostly too high, most of all in the magnets Fe and FeSn, at 1.7 and 2.6 times the measured."}, "notes": ["BoltzTraP2 interpolated the bands from 6084 irreducible k-points. The sums over the Fermi surface are at 300 K, without spin–orbit coupling. The plasma frequency is Drude's, unscreened. All electrons are taken to have one mean free path λ, which isn't calculated. Correlations that make electrons heavier are left out."], "structure": {"cell": {"a": 5.24, "b": 5.259, "c": 10.581}, "sites": [["Nb", "2m", 0, 0.2565, 0], ["Nb", "2n", 0, 0.2425, 0.5], ["Nb", "2s", 0.5, 0, 0.116], ["Nb", "2s", 0.5, 0, 0.3699], ["Nb", "4x", 0.2533, 0.5, 0.2434], ["Rh", "1f", 0.5, 0.5, 0], ["Sn", "1h", 0.5, 0.5, 0.5], ["Sn", "2q", 0, 0, 0.2505]], "relaxed_in": "r²SCAN", "starting_structure": "a calculated one from the Alexandria database"}, "values": {"plasma_frequency_eV": 2.25, "rms_fermi_velocity_1e5_m_per_s": 2.07, "resistivity_times_mean_free_path_1e-16_ohm_m2": 22.2, "lowest_plasma_frequency_eV": 1.89, "highest_plasma_frequency_eV": 2.44, "resistivity_times_mean_free_path_along_best_axis_1e-16_ohm_m2": 19.0, "resistivity_times_mean_free_path_along_worst_axis_1e-16_ohm_m2": 29.4}, "ground_state": {"method": "r²SCAN", "program": "dft", "energy_above_hull_meV_per_atom": 12, "magnetic_order": "none"}, "notes_on_the_results": {"notes": ["The plasma frequency is 2.44 eV along b, 2.37 along a and 1.89 along c, with a root mean square of 2.25. On their own k-mesh, these sums have 0.82 states per eV and atom at the Fermi level.", "The resistivity times λ is 19.0 × 10⁻¹⁶ Ω m² along b, 20.6 along a and 29.4 along c, with a harmonic mean of 22.2."]}, "run_times": {"this_property": ["r²SCAN single point with band energies, 19 runs (16 atoms, 168 k-points): from 16 s (bands at 60 k-points) to 70 s (bands at 855 k-points) on 16 vCPUs, summing to 13 min.", "BoltzTraP2, band interpolation and Boltzmann transport, 5 runs (16 atoms, 13 bands): from 4 s (60 irreducible k-points) to 45 s (2,197 irreducible k-points) on 4 vCPUs (AMD EPYC), summing to 68 s.", "BoltzTraP2, band interpolation and Boltzmann transport (16 atoms, 13 bands, 6,084 irreducible k-points): 2.0 min on 32 vCPUs (AMD EPYC).", "Together these used 4.7 vCPU-hours."]}}